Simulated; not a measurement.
{"formula": "CsTl2PuI6", "space_group": "R3", "property": "magnetic ordering temperature, exchange couplings and magnons", "method": {"name": "r²SCAN+U (U = 1 eV on Pu) fit to collinear orders' energies, with a classical Monte Carlo", "program": "The DFT code and UppASD 6.0.2", "known_error": "Our tests had too few crystals with such spins to give its error."}, "notes": ["These values belong to the calculated collinear order, which may well not be the real one, and another order would have others.", "The couplings are from the energies of collinear orders, with the relaxed crystal held. 10 runs were made, in cells of up to 40 atoms. The k-meshes have 6 to 16 points. The order's distortion, which is averaged out of the structure, is left out of these runs too. It lowers the calculated order, so the model can understate that order's stability and its ordering temperature.", "The remaining notes are on the crystal's structure and ground state.", "r²SCAN+U can choose the wrong magnetic order, or give one to a crystal that really has none."], "caution": "Some of these results are doubtful; see the notes after them.", "structure": {"cell": {"a": 8.758, "c": 23.315}, "sites": [["Cs", "3a", 0, 0, 0], ["Tl", "3a", 0, 0, 0.1924], ["Tl", "3a", 0, 0, 0.7118], ["Pu", "3a", 0, 0, 0.5179], ["I", "9b", 0.0455, 0.3639, 0.11], ["I", "9b", 0.0802, 0.7123, 0.2693]], "relaxed_in": "r²SCAN+U (U = 1 eV on Pu)", "starting_structure": "a calculated one from the Alexandria database"}, "values": {"curie_temperature_K": null}, "ground_state": {"method": "r²SCAN+U", "program": "dft", "energy_above_hull_meV_per_atom": 24, "magnetic_order": "ferromagnetic", "kind_of_order_is_decided_in_this_method": false}, "notes_on_the_results": {"notes": ["The fit is too poor for any of the figures below to be given as a value. Such a misfit comes from couplings of more than two spins, from orbitals that are filled differently in different orders, or from longer couplings than could be fitted.", "They are fitted to E = −Σ J e·e over pairs of unit vectors, so a positive J favours parallel spins. There are 2 couplings, out to 9.3 Å, which take in those of longer bonds. Of the couplings, 1 is too small to tell from none, and taken as none. The fit misses the energies by 0.00 meV per spin, where those energies span 0.04 meV per spin. The spins are Pu 5.0 μB, by the orders' net moments. Spin–orbit coupling is left out, and the functional describes the f moments of Pu badly, so what follows may be far from the truth.", "No coupling reaches 0.01 meV, so its spins are as good as free, and there are no values.", "The remaining notes are on the crystal's structure and ground state.", "The ground state's moments on plutonium are the spins alone, without the orbital moments that spin–orbit coupling brings. The real moments on plutonium, and their order, may be quite different, or they may vanish.", "The magnetic order is undecided, since the lowest states are too close to rank with confidence. The spins lie 8.7 Å or more apart and hardly couple, so they would be paramagnetic at all but the lowest temperatures.", "The gap depends on the order: in r²SCAN+U and on the same k-points, another state, with opposed spins and no net moment, has a gap that is 0.06 eV wider.", "An order of the f orbitals strains the crystal by up to 0.4% and shifts atoms by up to 0.03 Å, which is averaged out in the structure that is given."]}, "run_times": {"this_property": ["r²SCAN+U single point, 10 runs (spin-polarised): from 46 s (20 atoms, 12 k-points) to 11 min (40 atoms, 6 k-points) on 16 vCPUs (Intel Xeon), summing to 41 min."]}}